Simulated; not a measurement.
{"step": "N2* → 2 N*", "face": "θ-CuAl₂(101)", "about": "Part of a network of reactions for the thermal atomic layer deposition of CuAl2 on itself. The slab was cut from the crystal at rev-vdW-DF2's lattice (a = 6.044, c = 4.870 Å), and is 6.3 Å thick, with its lowest 42% of atoms held and Al and Cu outermost. In rev-vdW-DF2 its surface energy is 20% above that of the lowest face that was tried, (001), at chemical potentials midway between those of the film's equilibria with its two neighbouring solids. In rev-vdW-DF2's tests of this slab with Cl, CO and an adatom, a finer k-mesh than the energies' moved an energy of adsorption by up to 0.03 eV (2.5%), a wider cell (where the site was the same) by 0.01 eV (1.1%), and more held layers by 0.11 eV (10.4%), where the percentages are of those energies' mean size. By rev-vdW-DF2's static energies this ending would take up more Al even at the film's Al-poor limit, so a lone fragment here binds to a face that would probably be partly covered. The film is taken to be this form of the crystal, though it may grow in another, or be amorphous.", "method": "Plane-wave PAW DFT in our DFT code. rev-vdW-DF2 made the structures and vibrations, from starts that learned potentials proposed, and r²SCAN+rVV10, optB88-vdW and RPBE are single points on those structures. optB88-vdW is close kin to rev-vdW-DF2, so their agreement shows little, and RPBE has no dispersion, so it binds large fragments too weakly. A star marks what is adsorbed. Each fragment is alone in its cell on a clean face, where a film that grows is crowded and rough. Energies are electronic, with no zero-point energy unless they say so. The slab is Al48Cu24, with its lowest 30 atoms held, in a cell of 1.41 nm² by 20 Å, with a dipole correction. Its k-mesh is 2×2 shifted for structures and 3×3 shifted for energies, which are extrapolated from a Gaussian smearing of 0.2 eV. Each energy had a search for lower electronic states. rev-vdW-DF2's also tested for a magnet, and the other methods have spin only where it found one. Wavenumbers are with the slab held still, so by the reduced mass the stretch of a bond to one of its atoms is too low, by up to about half where that atom is much the lighter. Reactants and products are each at their lowest found, and apart, from runs that aren't among those timed here. Free molecules and solids were relaxed in rev-vdW-DF2 too, in cells and meshes of their own, and each method has one cutoff for them and the slab. Atoms count as bonded within 1.22 times the sum of their covalent radii plus 0.1 Å, and hollows of different stacking aren't told apart.", "search": "The learned potential PET-MAD began 18 scans and 40 guesses with the bonds half made, and refined the lowest, which it also tried at 24 other places. Another learned potential climbed from 32 copies of the lowest tops. DFT tried 3 of the lowest paths, and a lower one may exist. Moves between sites and conformers are taken to be faster than the step. One calculator jumped between all these structures, which is the likely cause of any warning on its trajectory's energy.", "known_errors": ["Against 15 barriers of small molecules on Ru, Rh, Ir and NiAl, derived from measurements (three are those of functionals that match molecular beams, one of them RPBE), the mean absolute error was 0.41 eV (46% of the mean size) in rev-vdW-DF2, 0.50 (55%) in r²SCAN+rVV10, 0.35 (39%) in optB88-vdW and 0.16 (18%) in RPBE. On average rev-vdW-DF2 put the 7 from the gas 0.56 eV (77%) too low, the 5 splittings on the surface 0.29 eV (31%) too low and the 3 recombinations 0.28 eV (22%) too high. In rev-vdW-DF2, 29 differences between them of over 0.2 eV (0.87 on average) were 58% off, and 86% had the right sign. So rev-vdW-DF2 missed our pass mark (0.2 eV and 25%, with differences under 50% off and 85% right in sign). RPBE met it. Trends between faces are barely tested. No measured case had a halogen, a precursor or a large ligand, or was on Mo or a silicide.", "A random 162 steps were searched again on PET-MAD alone, about three times as hard and from another seed. In rev-vdW-DF2 its top was over 0.1 eV lower (about 14% of a typical barrier) in 24, and that much higher in 11. Only 10 of the lower ones were converged saddles that lead to the products, and those were at most 0.5 eV lower.", "As a test of the program alone, VASP made r²SCAN+rVV10 single points on the same structures for 1099 steps of smaller fragments without spin. Its barriers differed from our DFT code's by a mean 0.004 eV (0.6% of their mean size), and by at most 0.03."], "outcome": "The top is a saddle that was converged on DFT's forces, with a negative curvature along its mode. DFT relaxations from its two sides gave the structures before and after it. Those could stop at 0.05 eV/Å, so either may be a shelf and no true minimum.", "top_above_the_reactants_eV": {"rev-vdW-DF2": 0.41, "r²SCAN+rVV10": 0.54, "optB88-vdW": 0.25, "RPBE": 1.38, "range": "1.13 eV, 175% of their mean size (0.29 eV without RPBE)"}, "top_above_the_free_molecule_eV": {"rev-vdW-DF2": 0.33, "r²SCAN+rVV10": 0.45, "optB88-vdW": 0.13, "RPBE": 1.41, "range": "1.28 eV, 221% of their mean size (0.32 eV without RPBE)", "signs": "agree"}, "reaction_energy_eV": {"rev-vdW-DF2": -2.48, "r²SCAN+rVV10": -2.51, "optB88-vdW": -2.72, "RPBE": -1.37, "range": "1.35 eV, 59% of their mean size (0.24 eV without RPBE)", "signs": "agree"}, "rates": {"about": "By transition-state theory, at kT/h over the highest in free energy of the top and the two sides, with no tunnelling, diffusion or count of equivalent paths. Where two fragments meet, a constant is per site, and is to be multiplied by both coverages. The adsorbate's atoms vibrate harmonically on a rigid slab, with imaginary modes and those under 50 cm⁻¹ raised to that, which understates the entropy of what is loosely bound.", "°C": [200, 300, 400], "forward": {"rev-vdW-DF2_zero_point_change_to_the_top_eV": -0.02, "rev-vdW-DF2_prefactor_over_the_top_at_300_°C_per_s": "2.2e+09", "log10_rate_constant_per_s": {"rev-vdW-DF2": [5.3, 5.9, 6.4], "r²SCAN+rVV10": [3.9, 4.8, 5.4], "optB88-vdW": [7.0, 7.4, 7.6], "RPBE": [-5.0, -2.6, -0.9], "range": [12.0, 10.0, 8.5], "range_without_RPBE": [3.1, 2.6, 2.2]}}, "backward": {"rev-vdW-DF2_zero_point_change_to_the_top_eV": -0.04, "rev-vdW-DF2_prefactor_over_the_top_at_300_°C_per_s": "1.1e+13", "log10_rate_constant_per_s": {"rev-vdW-DF2": [-17.4, -12.0, -8.2], "r²SCAN+rVV10": [-19.0, -13.4, -9.4], "optB88-vdW": [-18.2, -12.7, -8.8], "RPBE": [-15.9, -10.8, -7.2], "range": [3.1, 2.6, 2.2], "range_without_RPBE": [1.6, 1.4, 1.2]}}, "from_the_gas": {"about": "Of an ideal gas that is trapped at every collision, and then either leaves or takes this step, on 15 sites a nm².", "collisions_per_site_and_s_at_10_Pa": [15000.0, 14000.0, 13000.0], "log10_chance_per_collision": {"rev-vdW-DF2": [-7.1, -6.5, -6.0], "r²SCAN+rVV10": [-8.4, -7.6, -6.9], "optB88-vdW": [-5.0, -4.7, -4.5], "RPBE": [-18.6, -16.0, -14.1], "range": [13.6, 11.3, 9.6], "range_without_RPBE": [3.4, 2.9, 2.4]}}}, "in_rev-vdW-DF2": {"apart": {"N2*": "no bond to the slab", "N*": "N to 4 Al"}, "along_the_path": {"before": {"eV_against_the_top_on_the_structures_mesh": -0.35, "parting_N1–N2_Å": 1.43, "bonded": "N to 3 Al (×2)"}, "top": {"eV_against_the_top_on_the_structures_mesh": 0.0, "parting_N1–N2_Å": 1.86, "bonded": "N to 3 Al (×2)"}, "after": {"eV_against_the_top_on_the_structures_mesh": -1.25, "parting_N1–N2_Å": 2.92, "bonded": "N to 3 Al and 1 Cu (×2)"}}, "at_the_top": {"bonds_to_the_slab_Å": {"N1–Al(s)": [1.9, 1.92, 2.02], "N2–Al(s)": [1.86, 1.91, 1.91]}, "bader_charge_e": -3.52, "bader_charges_e": {"N1": -1.7, "N2": -1.82}, "work_function_eV": {"clean": 4.6, "with_it": 4.54}, "largest_move_of_a_slab_atom_Å": 0.47, "wavenumbers_cm-1": "384i 314 354 405 560 630", "structure_Å": "N1 0.00 0.00 -0.27; N2 -0.15 1.86 -0.19; Al(s) 0.41 1.15 -1.88; Al(s) 1.47 -1.23 -0.35; Al(s) -1.76 -0.65 0.00; Al(s) -1.80 2.71 -0.33; Al(s) 1.22 3.17 -0.01"}}, "notes": ["No barrier was sought between the gas and its adsorbed state."], "notes_on_the_results": {"doubts": ["N* moves an atom of the slab by 0.82 Å, so it doesn't simply lie on the face as that was cut."]}, "run_times": ["a search for a fragment's poses with the learned potential PET-MAD (74 atoms): 147 s on 16 vCPUs (AMD EPYC).", "a search for a step's saddles with the learned potential PET-MAD (74 atoms): 708 s on 16 vCPUs (AMD EPYC).", "rev-vdW-DF2 search for a saddle and its ends in our DFT code, with the learned potential PET-MAD choosing the steps (74 atoms): 359 s on 16 vCPUs (Intel Xeon).", "rev-vdW-DF2 relaxation of a slab in our DFT code (72 atoms): 53 s on 16 vCPUs (Intel Xeon).", "rev-vdW-DF2 single point on a slab in our DFT code, with a search for lower electronic states, 3 runs (72 to 74 atoms): 13 to 406 s each on 16 vCPUs (AMD EPYC, Intel Xeon).", "r²SCAN+rVV10 single point on a slab in our DFT code, with a search for lower electronic states, 2 runs (72 to 74 atoms): 104 to 148 s each on 16 vCPUs (AMD EPYC, Intel Xeon).", "optB88-vdW single point on a slab in our DFT code, with a search for lower electronic states, 2 runs (72 to 74 atoms): 26 to 34 s each on 16 vCPUs (AMD EPYC).", "RPBE single point on a slab in our DFT code, with a search for lower electronic states, 2 runs (72 to 74 atoms): 35 to 50 s each on 16 vCPUs (Intel Xeon).", "searches for saddles and their ends with a learned potential, and not DFT (74 atoms): 25 s on one shared H100.", "rev-vdW-DF2 force constants of an adsorbate by finite differences in our DFT code (74 atoms): 226 s on 16 vCPUs (Intel Xeon)."]}